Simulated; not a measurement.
{"formula": "RbAgZnCl4", "space_group": "P2_1/m", "property": "refractive index and optical absorption", "method": {"name": "r²SCAN+rVV10 by independent particles, moved to HSE06's gap, without excitons, local fields, phonons or spin–orbit coupling", "program": "dft", "known_error": "In our tests on 54 crystals with direct gaps over 1.2 eV, it missed the refractive index measured below the gap by 3% on average, while Abbe numbers were about a quarter too high, and absorption near the edge was often only half the measured."}, "notes": ["The onsets rest on HSE06's gap, which is too narrow in such halides, and leave out excitons, which lower a real edge and so take back part of that error. In our tests on five, that gap lay from 1.5 eV under the measured edge of absorption to 0.3 above it.", "The remaining notes are on the crystal's structure and ground state.", "r²SCAN+rVV10 puts Cu's and Ag's filled d levels too high, so such a compound's gap is typically 1 to 2 eV too narrow, and can close."], "values": {"refractive_index_at_long_wavelengths": 1.74, "electronic_permittivity": 3.04, "refractive_index_at_589_nm": 1.77, "refractive_index_at_589_nm_by_polarisation": {"along b": 1.75, "at 43° from a": 1.76, "at 25° from c": 1.79}, "birefringence_at_long_wavelengths": 0.036, "birefringence_at_589_nm": 0.038, "abbe_number": 43, "onset_of_direct_absorption_at_1_per_μm_eV": 5.06, "onset_above_band_gap_eV": 0.5, "onset_of_direct_absorption_at_10_per_μm_eV": 6.24, "direct_absorption_at_589_nm_per_μm": 0, "efficiency_of_an_ideal_solar_cell_0.5_μm_thick_by_direct_absorption_percent": 0.0}, "structure": {"cell": {"a": 6.188, "b": 6.965, "c": 8.809, "beta": 107.67}, "sites": [["Rb", "2e", 0.2458, 0.25, 0.4331], ["Ag", "2e", 0.3156, 0.25, 0.9684], ["Zn", "2e", 0.7094, 0.25, 0.8194], ["Cl", "2e", 0.8509, 0.25, 0.6131], ["Cl", "2e", 0.9618, 0.25, 0.0615], ["Cl", "4f", 0.4582, -0.0006, 0.7819]], "relaxed_in": "r²SCAN+rVV10", "starting_structure": "a calculated one from the Alexandria database"}, "ground_state": {"method": "r²SCAN+rVV10", "program": "dft", "energy_above_hull_meV_per_atom": 17, "magnetic_order": "none"}, "notes_on_the_results": {"notes": ["Every transition is moved up by 1.01 eV, which makes the least direct gap 4.59 eV, as in HSE06. The band gap in HSE06 is 4.56 eV, and without phonons nothing is absorbed between the two.", "The transition across r²SCAN+rVV10's least direct gap, at Γ, is forbidden or nearly so: its Kane energy 2|p|²/m is under 0.01 eV. The first transition at that point whose mean Kane energy is 1 eV or more lies 0.65 eV higher.", "Direct absorption that is under 1 per μm, but can still matter in a thick piece, begins at the least direct gap of 4.59 eV.", "Some polarisation reaches 1 per μm at 5.00 eV, and at 5.46 eV all of them do, a spread of 0.46 eV. The first polarisation lies nearly perpendicular to the bc plane and the last at 8° from c, 89° apart.", "Up to 12 eV, the mean ε₂, smoothed by 0.1 eV, has a peak of 4.9 at 9.6 eV."]}, "run_times": {"this_property": ["HSE06 single point with band energies (14 atoms, 18 k-points, bands at 7 k-points): 24 s on 16 vCPUs (Intel Xeon).", "r²SCAN+rVV10 single point with independent-particle optics (14 atoms, 48 k-points, 24-point k-mesh for the optics, 134 bands, k·p interpolation between the k-points): 2.2 min on 4 vCPUs (Intel Xeon).", "r²SCAN+rVV10 single point with independent-particle optics (14 atoms, 48 k-points, 1 k-point for the optics, 33 empty bands): 61 s on 4 vCPUs (Intel Xeon).", "Together these used 19 vCPU-minutes."]}}